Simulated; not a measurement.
{"formula": "MgBeSn2P4", "space_group": "I-4", "property": "lattice thermal conductivity", "of": {"temperature_K": 300}, "method": {"name": "the phonons' Boltzmann equation with three-phonon, four-phonon and isotope scattering, and wave-like tunnelling between branches, on forces from r²SCAN", "program": "The DFT code, phono3py 4.13 and FourPhonon 1.3, with our own scripts for the force constants", "known_error": "In our test of r²SCAN near 300 K on 44 crystals that are bonded in three dimensions, it lay typically 13% above single crystals' measured values and 50% above polycrystals', and one in ten was off by a factor of 2."}, "notes": ["Mg and Be are ordered here on sites with like surroundings, over which a real sample may mix them at random. The conductivity is the ordered model's. Scattering by disorder is left out, so the disordered alloy's may be several times lower, above all where it mixes unlike masses.", "The conductivity is a mean over directions, for the perfect lattice as it is at 0 K, whether or not that survives to this temperature.", "The force constants were fitted to the forces in 178 randomly displaced supercells, with Born charges found by perturbation theory with r²SCAN.", "The strongest bonds set the cubic forces' share, which says little of a loosely held atom.", "The carriers' medians are weighted by the heat that each mode carries, and that of the free path needn't be the product of the other two. These medians follow whichever modes still carry the heat, so more scattering can raise them.", "Branches are counted from the lowest at each wavevector.", "The phonons' mesh has 1,210 wavevectors, and a listed mode's share of the heat is that of all its equivalent wavevectors together. The modes nearest Γ also stand for the longer waves that the mesh misses, so their shares, and those of the lowest frequencies, depend on the mesh.", "The grains' walls are taken to scatter every phonon. The values by axis within one grain have the bulk crystal's tunnelling.", "An element's sites are numbered in the order in which the structure lists them.", "Wavevectors q are in the reciprocal axes of the conventional cell.", "The values leave out spin–orbit coupling.", "The remaining notes are on the crystal's structure and ground state.", "The gap in r²SCAN is typically 20 to 30% too narrow, by our tests."], "structure": {"cell": {"a": 5.613, "c": 11.34}, "sites": [["Mg", "2a", 0, 0, 0], ["Be", "2c", 0, 0.5, 0.25], ["Sn", "2b", 0, 0, 0.5], ["Sn", "2d", 0, 0.5, 0.75], ["P", "8g", 0.2251, 0.2739, 0.1346]], "relaxed_in": "r²SCAN", "starting_structure": "a calculated one from the Open Quantum Materials Database"}, "values": {"conductivity_W_per_m_K": 21, "conductivity_by_axis_W_per_m_K": {"a": 21, "b": 21, "c": 20}, "isotopically_pure_conductivity_W_per_m_K": 23, "conductivity_in_100_nm_grains_W_per_m_K": 7.1, "conductivity_by_axis_within_one_100_nm_grain_W_per_m_K": {"a": 7.3, "b": 7.3, "c": 6.6}, "frequency_below_which_heat_is_carried_in_100_nm_grains_cm-1": {"50%": 70, "90%": 166}, "percent_of_heat_by_the_lowest_three_branches_in_100_nm_grains": 64, "lattice_thermal_diffusivity_mm2_per_s": 13, "isochoric_heat_capacity_MJ_per_m3_K": 1.59, "heat_carriers": {"median_free_path_nm": 280, "median_speed_km_per_s": 2.7, "median_lifetime_ps": 90, "percent_of_heat_capacity_that_carries_half_the_heat": 0.85}, "frequency_below_which_heat_is_carried_cm-1": {"50%": 49, "90%": 103}, "percent_of_heat_by_frequency_cm-1": {"0 to 20": 7, "20 to 40": 26, "40 to 60": 32, "60 to 80": 19, "80 to 100": 5, "100 to 120": 4, "120 to 140": 1, "140 to 160": 2, "over 160": 4}, "percent_of_heat_by_branch": {"1": 36, "2": 24, "3": 26, "4": 3, "5": 2, "6": 3, "7 to 24": 6}, "modes_that_carry_the_most_heat": [{"branch": 3, "at": "q = (1/11, 0, 0)", "equivalent_wavevectors": 4, "frequency_cm-1": 28, "speed_km_per_s": 5.1, "lifetime_ps": 310, "percent_of_heat": 5.5}, {"branch": 3, "at": "q = (1/11, 0, 1/5)", "equivalent_wavevectors": 8, "frequency_cm-1": 46, "speed_km_per_s": 5.3, "lifetime_ps": 120, "percent_of_heat": 4.1}, {"branch": 1, "at": "q = (1/11, 0, 1/5)", "equivalent_wavevectors": 8, "frequency_cm-1": 21, "speed_km_per_s": 2.6, "lifetime_ps": 450, "percent_of_heat": 3.7}, {"branch": 1, "at": "q = (1/11, 0, 0)", "equivalent_wavevectors": 4, "frequency_cm-1": 19, "speed_km_per_s": 3.5, "lifetime_ps": 430, "percent_of_heat": 3.5}, {"branch": 3, "at": "q = (0, 0, 1/5)", "equivalent_wavevectors": 2, "frequency_cm-1": 32, "speed_km_per_s": 5.3, "lifetime_ps": 290, "percent_of_heat": 3.1}, {"branch": 3, "at": "q = (1/11, 1/11, 0)", "equivalent_wavevectors": 4, "frequency_cm-1": 44, "speed_km_per_s": 5.3, "lifetime_ps": 150, "percent_of_heat": 2.5}, {"branch": 2, "at": "q = (1/11, 0, 0)", "equivalent_wavevectors": 4, "frequency_cm-1": 20, "speed_km_per_s": 3.5, "lifetime_ps": 230, "percent_of_heat": 1.9}, {"branch": 1, "at": "q = (1/11, 1/11, 0)", "equivalent_wavevectors": 4, "frequency_cm-1": 19, "speed_km_per_s": 2.5, "lifetime_ps": 540, "percent_of_heat": 1.9}], "heat_capacity_weighted_anharmonic_linewidth_percent_of_frequency": 0.47, "cubic_forces_at_classical_thermal_displacements_percent_of_harmonic": 17, "four_phonon_percent_of_heat_carrying_phonons_scattering": 6, "tunnelling_percent_of_conductivity": 0}, "ground_state": {"method": "r²SCAN", "program": "dft", "energy_above_hull_meV_per_atom": 30, "magnetic_order": "none"}, "notes_on_the_results": {"notes": ["The conductivity would be 7% higher without four-phonon scattering, and 1% lower in the relaxation-time approximation.", "Our own correction for the longest sound waves, which phono3py's mesh samples poorly, gives 13% of the conductivity.", "By the fitted force constants, the lowest optical mode at Γ is 96 cm⁻¹, moving the atoms mostly perpendicular to c, with 76% of its kinetic energy on Sn (42% on Sn2 and 34% on Sn1) and 19% on P; and the lowest mode of the waves that double the cell, at q = (1/2, 1/2, 0), is 65 cm⁻¹, with 78% of its kinetic energy on Sn (50% on Sn1 and 29% on Sn2) and 21% on P.", "A separate calculation of its harmonic spectrum, by frozen waves, found no imaginary mode at its own wavevectors."]}, "run_times": {"this_property": ["Drawing of randomly displaced supercells: 1 s on 4 vCPUs (AMD EPYC).", "r²SCAN single point, 66 runs: from 7 s (40 atoms, 9 k-points) to 14 s (40 atoms, 16 k-points) on 16 vCPUs (AMD EPYC), summing to 11 min.", "r²SCAN single point, 116 runs: from 12 s (40 atoms, 6 k-points) to 31 s (32 atoms, 12 k-points) on 4 vCPUs (AMD EPYC), summing to 38 min.", "r²SCAN DFPT permittivity and Born charges with their ground state (8 atoms, 75 k-points, further k-points of its own for the field's response): 16 s on 16 vCPUs (AMD EPYC).", "phono3py and FourPhonon, phonon Boltzmann transport with three-phonon scattering and randomly sampled four-phonon processes, after a fit of force constants to given forces (8 atoms, 1,210 three-phonon q-points): 3.0 min on 16 vCPUs (AMD EPYC).", "Together these used 6.4 vCPU-hours."]}}